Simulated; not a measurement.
{"formula": "SnSe", "space_group": "Pnma", "property": "point defect", "of": {"defect": "interstitial H"}, "method": {"name": "HSE06 supercell at one k-point, with the atoms relaxed from where r²SCAN+rVV10 left them after a search in PBEsol, and corrected for its size, with r²SCAN+rVV10's changes of energy in a larger supercell of 96 atoms", "program": "VASP 6.6.1, with our DFT code for the band gap and the permittivities, and pydefect 0.10.1 for the correction", "known_error": "Hydrogen's levels were 0.09 eV from measured ones on average in eight semiconductors; those tests had no larger supercell and no relaxation in the hybrid."}, "notes": ["Charges from +1 to −1 were calculated, in a supercell of 48 atoms whose images lie 10.0 Å apart. There, at one mean-value k-point, away from Γ, VASP relaxed 28 defect structures with PBEsol, and then, with r²SCAN+rVV10, the best at each charge that the defect held. A relaxation stops, often at its first step in the second functional, once it is predicted to gain under 4 meV more in the first or 8 meV in the second, and that gain is counted. One that runs out of steps may have up to 50 meV left. The size correction (after Kumagai and Oba) uses a static permittivity of 26 to 37 by axis.", "Only the nearest neighbours are listed, so longer bonds may be left out."], "caution": "Some of these results are doubtful; see the notes after them.", "values": {"host_band_gap_eV": 1.04, "stable_charges": [1, -1], "further_charges_may_be_stable": true, "transition_levels": [{"charges": "+1/-1", "above_valence_band_eV": 1.0, "below_conduction_band_eV": 0.04}]}, "structure": {"cell": {"a": 11.528, "b": 4.121, "c": 4.577}, "sites": [["Sn", "4c", 0.1179, 0.25, 0.1162], ["Se", "4c", 0.3536, 0.25, 0.0145]], "relaxed_in": "r²SCAN+rVV10", "starting_structure": "a calculated one from the Materials Project"}, "ground_state": {"method": "r²SCAN+rVV10", "program": "our DFT code", "energy_above_hull_meV_per_atom": 0, "magnetic_order": "none"}, "notes_on_the_results": {"notes": ["VASP then relaxed the perfect cell and three of the defect's structures in HSE06, on the same lattice but without dispersion forces. The perfect cell's atoms moved by up to 0.02 Å, which gained 0.01 eV, and the defect's structures were given the same moves beforehand. The valence-band top is the perfect cell's highest level, moved by r²SCAN's step from its k-point to the true top, and the gap of 1.0 eV is HSE06's by our DFT code. These values leave out spin–orbit coupling, which narrows the ground state's gap by 0.03 eV.", "With r²SCAN+rVV10, VASP also relaxed the states that are stable or nearly so in a larger supercell, of 96 atoms whose images lie 14.7 Å apart, and corrected them likewise. That changed their energies by 0.00 eV at +1, +0.08 eV at 0 and +0.22 eV at −1. HSE06 wasn't run in that cell, and its energies at those charges are given the same changes. A still larger cell might move a level by up to as much again, either way.", "As the Fermi level rises through the gap, the defect's charge goes from +1 to −1. (+1/−1) lies 1.00 eV above the valence-band top and 0.04 eV below the conduction-band bottom. It takes more than one electron at once, but there the charge 0 lies 0.04 eV higher by a hydrogen-like estimate, so near that a negative U isn't shown.", "Counting from the valence-band top, the study from r²SCAN+rVV10's energies, in the same gap, has (+1/−1) at 0.92 eV.", "At a charge of +1, it has 1 Se at 1.49 Å. At a charge of −1, it has 2 Sn at 1.93 Å.", "The defect's own relaxation in HSE06 gained 0.01 eV at +1, 0.01 eV at 0 and 0.01 eV at −1.", "From H₂ gas at 1000 K and 1 bar, whatever else that would form, H⁺ costs 1.00 eV with the Fermi level at the valence-band top.", "The level (+1/−1) lies so near the conduction-band bottom that the charge −1 may not be stable.", "The remaining notes are on the crystal's structure and ground state.", "At its size, the gap in r²SCAN+rVV10 is typically 20 to 40% too narrow, by our tests, and can be under half the real one."]}, "run_times": {"this_property": ["Our DFT code, r²SCAN single point, 2 runs (8 atoms): 13 s (192 k-points) and 19 s (48 k-points) on 4 vCPUs.", "Our DFT code, r²SCAN single point with band energies, 4 runs (8 atoms): from 7 s (96 k-points, bands at 4 k-points) to 11 s (48 k-points, bands at 50 k-points) on 4 vCPUs, summing to 35 s.", "Our DFT code, HSE06 single point with band energies (8 atoms, 72 k-points, bands at 7 k-points): 93 s on 16 vCPUs (AMD EPYC).", "Our DFT code, r²SCAN DFPT Γ-point phonons, permittivity and Born charges with their ground state (8 atoms, 100 k-points, 440-point k-mesh for the density and further k-points of its own for the field's response): 1.7 min on 16 vCPUs (AMD EPYC).", "pydefect, finite-size charge corrections, 30 runs: 2 to 3 s each on 4 vCPUs, summing to 69 s.", "Its runs, timed or not, include those on the perfect crystal, and the semilocal search for the defect's structures."]}}